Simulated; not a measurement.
{"material": "amorphous Sc₂O₃ on monolayer WS₂", "family": "amorphous insulators on monolayer channels", "design": {"channel": "WS2", "host": "Sc", "guest": null, "share": 0.3, "nitrogen": 0}, "what": "one periodic stack of amorphous Sc₂O₃ and monolayer WS₂, with two interfaces", "formula": "Sc46W12H8O73S24", "method": "A stack is periodic, with one perfect trigonal prismatic sheet of 12 formula units between the two faces of a film of the insulator. The film was melted and quenched alone by the learned potential PET-MAD, with every mass set to 25 u, and four hydrogens on each face, which extra anions balance (two H₂O in an oxide). Restraints kept it within 21 Å, the anions apart, and each hydrogen on an anion near its face. That potential, with D3's dispersion, laid the sheet on the film and set the stack's height. Then r²SCAN+rVV10 relaxed its atoms for up to about eight steps at Γ, and r²SCAN at one other k-point lined up the sheet and the film's middle by the potentials at their atoms. The insulator's edges are medians over 6 cells of the glass alone, which PET-MAD quenched and r²SCAN relaxed. They are from PBE0 with 1/ε∞ of exact exchange, in one snapshot of PET-MAD's zero-point and 300 K vibrations. The sheet is cut from the 2H crystal, as r²SCAN+rVV10 relaxes that. Its edges are the free sheet's in HSE06, each moved as spin–orbit coupling moves r²SCAN's. The code is our DFT code, but for the crystal, the spin–orbit shifts and the glass's ε∞, which are VASP's.", "check_against_measurements": {"summary": "This method failed its check, against 20 barriers for holes by photoemission on MoS₂ and WS₂ of one or more layers. A change of insulator was 1.31 eV off (root mean square), where 0.5 was allowed and predicting no change gives 1.28. The values were 1.0 eV off, and the worst, one each of TiO₂ and ZnO, 2.5 eV. Three changes of channel on silica were 0.95 eV off, against 0.57. Six conduction edges by internal photoemission were from 0.4 eV too low to 1.4 eV too high. These figures are from before hydrogen was tethered to the anions in the melt. The channel's gap, which the barrier for electrons subtracts, is unchecked, as are the density, the permittivity and the bonds.", "properties": {}}, "caveats": ["The barriers rest on the dipoles of the film's faces, which the potential and the assumed amount of hydrogen set, and the standard errors leave that out. The potential feels no long-range field, and nothing keeps a film unpolarised. So a stack's barriers are for the film's middle, between faces whose own can differ by 2 eV. An insulator that is grown on a sheet may meet it quite differently, and its screening of the sheet's gap isn't included.", "A stack has a gap if r²SCAN gives it over 0.3 eV at its one k-point. The others are averaged in, and the mean is unsound if they are the majority.", "By our own rule, a cell is partly crystallised if its cations' strongest Bragg peak is over half a perfect crystal's. Glassy ones have 0.15 to 0.4 of it, and some lie between.", "The hybrid's gaps of these glasses can miss those of real films by about 2 eV either way. Silica's is 9.9 eV against a measured 8.9 (Afanas'ev and Stesmans, 2000).", "The quick quench leaves defects in some films, such as molecules of water, or silicon with under four anions."], "this_stack": {"electron_barrier_ev": 2.476, "hole_barrier_ev": 1.211, "r2scan_gap_at_one_k_point_ev": 2.293}, "mean_of_all_stacks": {"electron_barrier_ev": 2.327, "hole_barrier_ev": 1.36, "percent_with_a_gap": 100.0}, "partly_crystallised": false, "strongest_bragg_peak_of_the_cations": 0.329, "closest_pair_across_without_hydrogen": {"atoms": "S–O", "angstrom": 2.85}, "hydrogens_on_no_anion": 0, "oxygens_with_two_or_more_hydrogens": 0, "quench_ps": 14.1, "structure_from_learned_potential": {"lattice_angstrom": [[10.97, 0.0, 0.0], [-5.485, 9.5, 0.0], [0.0, 0.0, 23.151]], "sites_fractional": [["W", 0.192, 0.6699, 0.0558], ["S", 0.8618, 0.3368, 0.9915], ["S", 0.8593, 0.3372, 0.125], ["W", 0.3578, 0.0028, 0.0566], ["S", 0.0241, 0.669, 0.9888], ["S", 0.0264, 0.6713, 0.124], ["W", 0.1923, 0.17, 0.0555], ["S", 0.861, 0.8375, 0.9888], ["S", 0.8592, 0.8387, 0.1225], ["W", 0.3593, 0.504, 0.0547], ["S", 0.025, 0.1713, 0.9889], ["S", 0.026, 0.1692, 0.1236], ["W", 0.5257, 0.8376, 0.0552], ["S", 0.1912, 0.5027, 0.9883], ["S", 0.1953, 0.5055, 0.1236], ["W", 0.5253, 0.3369, 0.0565], ["S", 0.192, 0.0031, 0.9883], ["S", 0.1917, 0.0041, 0.1238], ["W", 0.6929, 0.6715, 0.0556], ["S", 0.3597, 0.3362, 0.9874], ["S", 0.3585, 0.3379, 0.1227], ["W", 0.8587, 0.0043, 0.0556], ["S", 0.5273, 0.6717, 0.9872], ["S", 0.5256, 0.6709, 0.1223], ["W", 0.6922, 0.1702, 0.0574], ["S", 0.3584, 0.8374, 0.9882], ["S", 0.3591, 0.8363, 0.1231], ["W", 0.8599, 0.504, 0.0574], ["S", 0.5253, 0.1695, 0.9901], ["S", 0.5246, 0.1704, 0.1242], ["W", 0.0263, 0.8369, 0.0563], ["S", 0.6932, 0.5037, 0.9898], ["S", 0.6919, 0.5052, 0.1238], ["W", 0.0276, 0.3378, 0.0574], ["S", 0.6926, 0.0063, 0.9886], ["S", 0.6916, 0.0026, 0.1236], ["O", 0.7504, 0.7506, 0.7726], ["Sc", 0.8325, 0.3324, 0.8161], ["O", 0.5383, 0.1655, 0.436], ["Sc", 0.7411, 0.902, 0.5879], ["O", 0.9979, 0.3834, 0.3368], ["Sc", 0.9026, 0.5179, 0.515], ["O", 0.1436, 0.3005, 0.5286], ["O", 0.9427, 0.0446, 0.558], ["O", 0.7527, 0.4465, 0.3373], ["O", 0.3917, 0.2272, 0.6805], ["Sc", 0.5723, 0.2465, 0.3527], ["O", 0.1996, 0.5529, 0.6074], ["O", 0.2998, 0.7411, 0.4972], ["Sc", 0.5315, 0.3225, 0.8519], ["O", 0.5711, 0.5256, 0.6041], ["Sc", 0.7622, 0.8795, 0.4263], ["Sc", 0.6168, 0.7793, 0.7182], ["Sc", 0.319, 0.625, 0.7803], ["Sc", 0.9962, 0.8831, 0.5582], ["O", 0.2967, 0.3608, 0.6348], ["O", 0.0287, 0.6651, 0.389], ["O", 0.7996, 0.9001, 0.6704], ["O", 0.4332, 0.59, 0.7124], ["Sc", 0.6223, 0.5968, 0.5205], ["O", 0.7909, 0.2944, 0.5201], ["O", 0.1525, 0.9456, 0.7459], ["Sc", 0.37, 0.1703, 0.4702], ["Sc", 0.2067, 0.0505, 0.8241], ["Sc", 0.1151, 0.6696, 0.6281], ["Sc", 0.9029, 0.8985, 0.3069], ["Sc", 0.5623, 0.936, 0.3415], ["Sc", 0.204, 0.5039, 0.5201], ["O", 0.5127, 0.3778, 0.3864], ["O", 0.1909, 0.3901, 0.7511], ["Sc", 0.4474, 0.3113, 0.5912], ["O", 0.7428, 0.9301, 0.3373], ["Sc", 0.4934, 0.9583, 0.7861], ["O", 0.8444, 0.7627, 0.2464], ["O", 0.1363, 0.6147, 0.7135], ["O", 0.0719, 0.84, 0.8458], ["O", 0.9358, 0.0558, 0.7593], ["O", 0.6433, 0.3228, 0.7871], ["O", 0.0526, 0.5118, 0.4771], ["O", 0.0989, 0.1226, 0.863], ["O", 0.9788, 0.2865, 0.8442], ["Sc", 0.2173, 0.1656, 0.338], ["Sc", 0.4026, 0.5774, 0.6206], ["Sc", 0.2006, 0.6673, 0.4201], ["Sc", 0.1069, 0.1978, 0.6053], ["O", 0.5902, 0.9203, 0.429], ["Sc", 0.9567, 0.5307, 0.3228], ["O", 0.6822, 0.1425, 0.3364], ["O", 0.7696, 0.5644, 0.4765], ["O", 0.8108, 0.7349, 0.5828], ["O", 0.2931, 0.7948, 0.7942], ["Sc", 0.5829, 0.263, 0.7065], ["O", 0.9087, 0.5057, 0.6076], ["O", 0.3765, 0.1225, 0.3167], ["O", 0.6253, 0.5305, 0.8473], ["Sc", 0.1835, 0.3318, 0.836], ["O", 0.9825, 0.2554, 0.6428], ["O", 0.0743, 0.7519, 0.5526], ["Sc", 0.0318, 0.1378, 0.4764], ["Sc", 0.4738, 0.7375, 0.4731], ["Sc", 0.7066, 0.5599, 0.3945], ["O", 0.7219, 0.0756, 0.6186], ["O", 0.4065, 0.0797, 0.8517], ["O", 0.4194, 0.5866, 0.5348], ["Sc", 0.2956, 0.9033, 0.5342], ["Sc", 0.6491, 0.1037, 0.4793], ["Sc", 0.9465, 0.8928, 0.7172], ["O", 0.6917, 0.0911, 0.8307], ["O", 0.2969, 0.5548, 0.4321], ["O", 0.4574, 0.0478, 0.7113], ["O", 0.2345, 0.9494, 0.4589], ["Sc", 0.2671, 0.0192, 0.6722], ["Sc", 0.3731, 0.3816, 0.7219], ["O", 0.5379, 0.79, 0.6296], ["O", 0.6378, 0.311, 0.6228], ["Sc", 0.0888, 0.7265, 0.7738], ["O", 0.624, 0.4764, 0.7099], ["O", 0.3122, 0.1105, 0.5583], ["O", 0.32, 0.5298, 0.8503], ["O", 0.4494, 0.9209, 0.2637], ["O", 0.2913, 0.8704, 0.6276], ["O", 0.5121, 0.9985, 0.5445], ["Sc", 0.7558, 0.5648, 0.7772], ["O", 0.2887, 0.381, 0.3357], ["O", 0.3445, 0.2743, 0.8024], ["O", 0.9171, 0.6904, 0.7042], ["O", 0.1122, 0.6996, 0.2703], ["O", 0.9239, 0.5456, 0.805], ["O", 0.5743, 0.6329, 0.4294], ["Sc", 0.056, 0.41, 0.7012], ["Sc", 0.8944, 0.067, 0.8433], ["O", 0.0822, 0.9977, 0.6404], ["O", 0.2203, 0.1999, 0.4267], ["Sc", 0.8843, 0.1771, 0.3476], ["O", 0.8418, 0.7726, 0.3788], ["Sc", 0.0495, 0.8501, 0.4138], ["Sc", 0.8035, 0.2828, 0.6024], ["O", 0.019, 0.1176, 0.3137], ["O", 0.6233, 0.9662, 0.7207], ["Sc", 0.8248, 0.0979, 0.7003], ["O", 0.7686, 0.8891, 0.8823], ["O", 0.5218, 0.7803, 0.7975], ["O", 0.673, 0.8139, 0.5104], ["O", 0.8449, 0.2933, 0.7252], ["O", 0.3411, 0.8214, 0.3643], ["O", 0.9633, 0.9258, 0.4702], ["O", 0.1086, 0.9393, 0.3361], ["O", 0.8664, 0.1122, 0.4331], ["Sc", 0.7598, 0.5644, 0.6405], ["Sc", 0.2706, 0.8996, 0.3063], ["Sc", 0.5126, 0.9575, 0.6375], ["O", 0.465, 0.3702, 0.5054], ["Sc", 0.3819, 0.4326, 0.4187], ["O", 0.706, 0.3196, 0.8885], ["Sc", 0.6293, 0.7193, 0.8491], ["H", 0.1277, 0.6813, 0.2311], ["H", 0.4964, 0.9862, 0.2327], ["H", 0.8074, 0.7029, 0.2152], ["H", 0.2126, 0.4006, 0.3298], ["H", 0.0218, 0.8007, 0.8812], ["H", 0.6723, 0.1079, 0.8699], ["H", 0.3971, 0.0295, 0.8872], ["H", 0.7561, 0.3753, 0.9214]]}, "structure_after_r2scan": {"lattice_angstrom": [[10.97, 0.0, 0.0], [-5.485, 9.5, 0.0], [0.0, 0.0, 23.151]], "sites_fractional": [["W", 0.2042, 0.7005, 0.061], ["S", 0.8727, 0.3675, 0.9953], ["S", 0.8713, 0.3679, 0.1302], ["W", 0.3695, 0.0334, 0.0625], ["S", 0.0364, 0.7007, 0.9938], ["S", 0.0382, 0.7016, 0.1287], ["W", 0.204, 0.201, 0.0613], ["S", 0.8726, 0.8687, 0.9929], ["S", 0.8705, 0.8702, 0.1285], ["W", 0.371, 0.5347, 0.0606], ["S", 0.0383, 0.2031, 0.9935], ["S", 0.0371, 0.2001, 0.1293], ["W", 0.5376, 0.8682, 0.0605], ["S", 0.2036, 0.5338, 0.9932], ["S", 0.2062, 0.5357, 0.1295], ["W", 0.537, 0.3675, 0.062], ["S", 0.204, 0.034, 0.9939], ["S", 0.2029, 0.0345, 0.1299], ["W", 0.7053, 0.7029, 0.0609], ["S", 0.3712, 0.3669, 0.9931], ["S", 0.3701, 0.3684, 0.129], ["W", 0.8708, 0.0349, 0.0604], ["S", 0.5381, 0.7013, 0.9925], ["S", 0.5379, 0.7019, 0.1284], ["W", 0.7038, 0.2011, 0.0622], ["S", 0.3701, 0.8684, 0.9932], ["S", 0.3705, 0.8659, 0.1288], ["W", 0.8709, 0.5344, 0.0622], ["S", 0.5349, 0.1988, 0.9953], ["S", 0.5368, 0.2007, 0.1303], ["W", 0.0368, 0.8682, 0.0617], ["S", 0.7045, 0.5344, 0.9943], ["S", 0.704, 0.5357, 0.1294], ["W", 0.039, 0.3687, 0.0623], ["S", 0.7041, 0.0366, 0.9931], ["S", 0.7039, 0.0333, 0.1289], ["O", 0.746, 0.7441, 0.7728], ["Sc", 0.7971, 0.3112, 0.8191], ["O", 0.5439, 0.156, 0.4351], ["Sc", 0.738, 0.8929, 0.5848], ["O", 0.0067, 0.3876, 0.3369], ["Sc", 0.9032, 0.5087, 0.5128], ["O", 0.1365, 0.2928, 0.5306], ["O", 0.9412, 0.0389, 0.5588], ["O", 0.7549, 0.4418, 0.3331], ["O", 0.3917, 0.2177, 0.6794], ["Sc", 0.5791, 0.2396, 0.3514], ["O", 0.2102, 0.5578, 0.5983], ["O", 0.2951, 0.7286, 0.4872], ["Sc", 0.5125, 0.3151, 0.8522], ["O", 0.5689, 0.5162, 0.6017], ["Sc", 0.7677, 0.8735, 0.4248], ["Sc", 0.6113, 0.7633, 0.715], ["Sc", 0.3111, 0.6114, 0.7754], ["Sc", 0.997, 0.8759, 0.5581], ["O", 0.2955, 0.3491, 0.6317], ["O", 0.0271, 0.6551, 0.3857], ["O", 0.7947, 0.8889, 0.6681], ["O", 0.4287, 0.5786, 0.7088], ["Sc", 0.6223, 0.5894, 0.5184], ["O", 0.7912, 0.284, 0.521], ["O", 0.1498, 0.9374, 0.7446], ["Sc", 0.3746, 0.1592, 0.4694], ["Sc", 0.1934, 0.0385, 0.8231], ["Sc", 0.1127, 0.6494, 0.6277], ["Sc", 0.9123, 0.8947, 0.306], ["Sc", 0.57, 0.9297, 0.3388], ["Sc", 0.2058, 0.4967, 0.5149], ["O", 0.5196, 0.3676, 0.3865], ["O", 0.1936, 0.3795, 0.7479], ["Sc", 0.4452, 0.3002, 0.5899], ["O", 0.7484, 0.9211, 0.3333], ["Sc", 0.4836, 0.9427, 0.7818], ["O", 0.8806, 0.7577, 0.2436], ["O", 0.121, 0.5842, 0.7146], ["O", 0.0571, 0.8243, 0.8426], ["O", 0.9304, 0.0455, 0.7555], ["O", 0.6214, 0.3128, 0.7886], ["O", 0.0495, 0.4984, 0.4733], ["O", 0.0834, 0.1138, 0.8621], ["O", 0.9699, 0.2845, 0.8194], ["Sc", 0.2234, 0.1586, 0.3379], ["Sc", 0.3993, 0.5667, 0.6163], ["Sc", 0.1938, 0.6391, 0.4116], ["Sc", 0.0954, 0.1995, 0.6083], ["O", 0.597, 0.9147, 0.4256], ["Sc", 0.9572, 0.5282, 0.3172], ["O", 0.6915, 0.1378, 0.3348], ["O", 0.7698, 0.5557, 0.4748], ["O", 0.81, 0.7275, 0.5819], ["O", 0.2845, 0.7834, 0.7882], ["Sc", 0.5861, 0.2524, 0.7056], ["O", 0.9058, 0.4999, 0.6055], ["O", 0.3819, 0.114, 0.3172], ["O", 0.6145, 0.5241, 0.8476], ["Sc", 0.1795, 0.3216, 0.8309], ["O", 0.9767, 0.2598, 0.6532], ["O", 0.073, 0.7413, 0.5507], ["Sc", 0.0363, 0.1306, 0.4768], ["Sc", 0.4737, 0.7302, 0.4678], ["Sc", 0.7099, 0.5532, 0.3924], ["O", 0.7187, 0.0669, 0.6165], ["O", 0.389, 0.0756, 0.8562], ["O", 0.4233, 0.5817, 0.5303], ["Sc", 0.2912, 0.884, 0.5306], ["Sc", 0.6532, 0.0937, 0.4787], ["Sc", 0.9471, 0.8871, 0.7132], ["O", 0.6769, 0.0793, 0.8327], ["O", 0.2953, 0.5355, 0.429], ["O", 0.4552, 0.0377, 0.709], ["O", 0.2371, 0.9444, 0.4573], ["Sc", 0.2668, 0.0105, 0.6698], ["Sc", 0.3704, 0.3711, 0.7183], ["O", 0.5377, 0.7775, 0.6266], ["O", 0.6375, 0.308, 0.6217], ["Sc", 0.0778, 0.7116, 0.7702], ["O", 0.6214, 0.4704, 0.7086], ["O", 0.324, 0.0976, 0.5573], ["O", 0.3027, 0.5179, 0.8485], ["O", 0.4599, 0.9281, 0.2624], ["O", 0.2858, 0.8548, 0.6271], ["O", 0.51, 0.9735, 0.5411], ["Sc", 0.7462, 0.5564, 0.7762], ["O", 0.2998, 0.3729, 0.3337], ["O", 0.3309, 0.2623, 0.8027], ["O", 0.9137, 0.6822, 0.7053], ["O", 0.1144, 0.7025, 0.2663], ["O", 0.9097, 0.5217, 0.8002], ["O", 0.5772, 0.6247, 0.4264], ["Sc", 0.0151, 0.3769, 0.7276], ["Sc", 0.8854, 0.0586, 0.8374], ["O", 0.0818, 0.9935, 0.6395], ["O", 0.224, 0.1927, 0.4267], ["Sc", 0.8943, 0.1779, 0.3462], ["O", 0.8472, 0.7677, 0.3772], ["Sc", 0.0525, 0.8402, 0.4136], ["Sc", 0.8039, 0.2794, 0.6039], ["O", 0.0254, 0.1125, 0.3121], ["O", 0.6106, 0.9448, 0.7178], ["Sc", 0.8089, 0.0799, 0.6971], ["O", 0.7579, 0.8901, 0.8819], ["O", 0.5124, 0.7668, 0.7953], ["O", 0.6752, 0.8066, 0.5069], ["O", 0.7897, 0.2578, 0.7248], ["O", 0.3432, 0.8032, 0.3607], ["O", 0.9664, 0.9182, 0.4706], ["O", 0.1136, 0.9333, 0.3362], ["O", 0.8739, 0.1061, 0.431], ["Sc", 0.7558, 0.5545, 0.6382], ["Sc", 0.2759, 0.8915, 0.3061], ["Sc", 0.506, 0.9411, 0.6335], ["O", 0.4611, 0.361, 0.5036], ["Sc", 0.3878, 0.421, 0.4191], ["O", 0.6947, 0.3249, 0.8936], ["Sc", 0.6262, 0.7162, 0.8465], ["H", 0.0659, 0.7233, 0.2362], ["H", 0.5087, 0.0111, 0.2389], ["H", 0.7899, 0.6974, 0.2264], ["H", 0.2271, 0.3975, 0.3277], ["H", 0.0097, 0.785, 0.8785], ["H", 0.6527, 0.0548, 0.873], ["H", 0.3876, 0.0256, 0.8907], ["H", 0.749, 0.4138, 0.9131]]}, "definitions": "The barrier for holes is the channel's valence edge less the insulator's, and that for electrons is the insulator's conduction edge less the channel's. By our own rule, the glass's valence edge passes over one filled level for every 20 anions, which in oxides usually puts it 0.2 to 0.7 eV under the highest, and with nitrogen can put it further. Its conduction edge passes over up to as many empty levels that are spread over fewer than ten atoms.", "run_times": ["r²SCAN and HSE06 on the channel in our DFT code, 2 runs (3 to 12 atoms): 22 to 28 s each on 16 vCPUs (AMD EPYC, Intel Xeon).", "melt, quench and vibrations of the glass with PET-MAD, 6 runs (105 atoms): 959 to 2,937 s each on 4 vCPUs (AMD EPYC, Intel Xeon).", "r²SCAN relaxation of the glass in our DFT code, 6 runs (105 atoms): 75 to 466 s each on 16 vCPUs (AMD EPYC, Intel Xeon).", "levels of the glass in our DFT code, once with HSE06 and twice with dielectric-dependent PBE0, 6 runs (105 atoms): 253 to 497 s each on 16 vCPUs (AMD EPYC).", "melt and quench of the film with PET-MAD, 16 runs (127 atoms): 1,315 to 2,535 s each on 4 vCPUs (AMD EPYC, Intel Xeon).", "relaxation of the sheet on the film with PET-MAD and D3, 16 runs (163 atoms): 338 to 581 s each on 4 vCPUs (AMD EPYC).", "r²SCAN+rVV10 relaxation of the stack in our DFT code, 16 runs (163 atoms): 59 to 122 s each on 16 vCPUs (AMD EPYC, Intel Xeon)."]}